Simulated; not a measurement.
{"formula": "YFe(AsO4)2", "space_group": "I-4m2", "property": "infrared spectrum", "method": {"name": "r²SCAN+U (U = 2.5 eV on Fe), from the harmonic vibrations at Γ and the Born charges, with those charges from Berry phases, and with the electronic permittivity in HSE06", "program": "dft", "known_error": "In our tests of r²SCAN on 200 measured infrared and Raman lines of 41 crystals, half of the frequencies were within 1.6% and nine in ten within 7%, soft ones worst, but no intensity was compared with a measurement; none of those tests was on a magnet."}, "notes": ["In our tests HSE06's electronic permittivity was 5% below the measured one in MnO, and 7 to 25% below PBEsol+U's in four oxides.", "By symmetry, the optical modes are 4A1 + 2B1, seen in Raman spectra alone; 7B2 + 9E, seen in both Raman and infrared spectra; and 2A2, seen in neither.", "Only a few kinds of bond are examined in naming a mode's motion, so it may also stretch others.", "The magnetic order has less symmetry than the atoms, and the modes are averaged over its domains, so any splitting that it causes is left out.", "The lines are at their harmonic, transverse frequencies. Stability away from Γ wasn't calculated. Intensities are areas, averaged over directions and for a mole of the formula as it's written. A relative one has the largest as 100, and is null where symmetry forbids the line. Brackets give the direction of the field that is absorbed. Only the main shares of the kinetic energy are given.", "The remaining notes are on the crystal's structure and ground state.", "In our tests on oxides, the gap in r²SCAN with a U missed measured ones by 0.5 eV on average, and was about as often too wide as too narrow.", "r²SCAN+U can choose the wrong magnetic order, or give one to a crystal that really has none."], "values": {"infrared_active_lines": 16, "strongest_line_cm-1": 748, "its_intensity_km_per_mol": 2923, "total_intensity_km_per_mol": 9834, "highest_polar_longitudinal_frequency_cm-1": 970, "lines": [{"frequency_cm-1": 74, "symmetry": "A2", "relative_intensity": null, "raman_active": false, "kinetic_energy": "O 100%", "motion": "turns AsO₄ groups"}, {"frequency_cm-1": 96, "symmetry": "B2 (∥ c)", "relative_intensity": 29, "raman_active": true, "kinetic_energy": "Fe 79%", "motion": "stretches Fe–O"}, {"frequency_cm-1": 107, "symmetry": "E (⊥ c)", "relative_intensity": 21, "raman_active": true, "kinetic_energy": "O 50%, Fe 46%", "motion": "stretches Fe–O"}, {"frequency_cm-1": 137, "symmetry": "E (⊥ c)", "relative_intensity": 0, "raman_active": true, "kinetic_energy": "As 52%, O 29%", "motion": "shifts AsO₄ groups"}, {"frequency_cm-1": 159, "symmetry": "E (⊥ c)", "relative_intensity": 24, "raman_active": true, "kinetic_energy": "O 49%, Fe 31%"}, {"frequency_cm-1": 200, "symmetry": "B2 (∥ c)", "relative_intensity": 12, "raman_active": true, "kinetic_energy": "As 38%, O 34%, Y 28%", "motion": "shifts AsO₄ groups"}, {"frequency_cm-1": 205, "symmetry": "A2", "relative_intensity": null, "raman_active": false, "kinetic_energy": "O 100%", "motion": "turns AsO₄ groups"}, {"frequency_cm-1": 207, "symmetry": "B1", "relative_intensity": null, "raman_active": true, "kinetic_energy": "O 100%", "motion": "bends AsO₄ groups"}, {"frequency_cm-1": 262, "symmetry": "E (⊥ c)", "relative_intensity": 12, "raman_active": true, "kinetic_energy": "Y 42%, O 40%, As 16%"}, {"frequency_cm-1": 303, "symmetry": "B2 (∥ c)", "relative_intensity": 13, "raman_active": true, "kinetic_energy": "Y 43%, As 34%, O 23%", "motion": "stretches Y–O"}, {"frequency_cm-1": 305, "symmetry": "E (⊥ c)", "relative_intensity": 10, "raman_active": true, "kinetic_energy": "O 59%, As 33%", "motion": "bends AsO₄ groups"}, {"frequency_cm-1": 313, "symmetry": "E (⊥ c)", "relative_intensity": 13, "raman_active": true, "kinetic_energy": "O 93%", "motion": "turns AsO₄ groups"}, {"frequency_cm-1": 339, "symmetry": "B1", "relative_intensity": null, "raman_active": true, "kinetic_energy": "O 100%", "motion": "bends AsO₄ groups"}, {"frequency_cm-1": 387, "symmetry": "A1", "relative_intensity": null, "raman_active": true, "kinetic_energy": "O 100%", "motion": "bends AsO₄ groups"}, {"frequency_cm-1": 434, "symmetry": "E (⊥ c)", "relative_intensity": 2, "raman_active": true, "kinetic_energy": "O 85%", "motion": "bends AsO₄ groups"}, {"frequency_cm-1": 438, "symmetry": "B2 (∥ c)", "relative_intensity": 23, "raman_active": true, "kinetic_energy": "O 62%, As 34%", "motion": "bends AsO₄ groups"}, {"frequency_cm-1": 487, "symmetry": "A1", "relative_intensity": null, "raman_active": true, "kinetic_energy": "O 100%", "motion": "bends AsO₄ groups"}, {"frequency_cm-1": 514, "symmetry": "B2 (∥ c)", "relative_intensity": 1, "raman_active": true, "kinetic_energy": "O 72%, As 24%", "motion": "bends AsO₄ groups"}, {"frequency_cm-1": 748, "symmetry": "E (⊥ c)", "relative_intensity": 100, "raman_active": true, "kinetic_energy": "O 80%, As 20%", "motion": "stretches As–O antisymmetrically"}, {"frequency_cm-1": 793, "symmetry": "B2 (∥ c)", "relative_intensity": 33, "raman_active": true, "kinetic_energy": "O 80%, As 20%", "motion": "stretches As–O antisymmetrically"}, {"frequency_cm-1": 824, "symmetry": "A1", "relative_intensity": null, "raman_active": true, "kinetic_energy": "O 100%", "motion": "stretches As–O symmetrically"}, {"frequency_cm-1": 841, "symmetry": "E (⊥ c)", "relative_intensity": 22, "raman_active": true, "kinetic_energy": "O 85%", "motion": "stretches As–O antisymmetrically"}, {"frequency_cm-1": 927, "symmetry": "B2 (∥ c)", "relative_intensity": 20, "raman_active": true, "kinetic_energy": "O 85%", "motion": "stretches As–O antisymmetrically"}, {"frequency_cm-1": 930, "symmetry": "A1", "relative_intensity": null, "raman_active": true, "kinetic_energy": "O 100%", "motion": "stretches As–O symmetrically"}]}, "structure": {"cell": {"a": 6.857, "c": 6.149}, "sites": [["Y", "2a", 0, 0, 0], ["Fe", "2c", 0, 0.5, 0.25], ["As", "2b", 0, 0, 0.5], ["As", "2d", 0, 0.5, 0.75], ["O", "8i", 0.1902, 0, 0.6765], ["O", "8i", 0.3214, 0, 0.0631]], "relaxed_in": "r²SCAN+U (U = 2.5 eV on Fe)", "starting_structure": "a calculated one from the Alexandria database"}, "ground_state": {"method": "r²SCAN+U", "program": "dft", "energy_above_hull_meV_per_atom": 95, "magnetic_order": "antiferromagnetic"}, "notes_on_the_results": {"notes": ["The Born charges, as means over directions and each element's atoms, are 3.98 for Y, 4.41 for Fe, 3.93 for As and −2.03 for O. A line's dipole needn't follow from the mean Born charges, since their principal values run from 2.96 to 5.40 for As and from −3.30 to −1.04 for O."]}, "run_times": {"this_property": ["r²SCAN+U finite-difference Γ-point phonons with their ground state (24 atoms, 48 k-points, spin-polarised): 9.0 min on 16 vCPUs (Intel Xeon).", "r²SCAN+U single point with Berry-phase polarisation, 21 runs (24 atoms, 75 k-points, spin-polarised): 12 to 71 s each on 16 vCPUs, summing to 10 min.", "HSE06 single point (24 atoms, 18 k-points, spin-polarised): 45 s on 16 vCPUs (Intel Xeon).", "HSE06 DFPT permittivity and Born charges with their ground state (24 atoms, 18 k-points, further k-points of its own for the field's response, spin-polarised): 5.0 min on 32 vCPUs (Intel Xeon).", "Together these used 7.9 vCPU-hours."]}}